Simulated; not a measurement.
{"material": "amorphous Al₀.₇Ti₀.₃O₁.₆₅ on GaN", "family": "amorphous insulators on GaN and silicon carbide", "design": {"channel": "GaN", "host": "Al", "guest": "Ti", "share": 0.3, "nitrogen": 0}, "what": "one periodic stack of amorphous Al₀.₇Ti₀.₃O₁.₆₅ and GaN(0001), with two interfaces", "formula": "Al32Ga120Ti14H18N120O85", "method": "Quenched from the melt with the learned potential PET-MAD, and partly relaxed in r²SCAN with the channel's inner planes held. The barriers use this stack's line-up, HSE06 edges for the channel, and dielectric-dependent PBE0 edges for the vibrating glass. The channel is two mirrored halves, whose backs are capped with hydrogen and face each other across a gap.", "check_against_measurements": {"summary": "Barriers for holes were compared with 18 photoemission values from three groups, mostly of simple oxides on GaN. A change of insulator within one group's values was 0.63 eV off, against 1.03 eV for predicting no change, but among the metal oxides alone it was hardly better than predicting no change. Barriers for electrons failed the same check (1.6 eV off, no better than no change), and oxynitrides, the interface's own dipole and the other properties are unchecked.", "properties": {"barrier for holes": {"bar": "missed, with an error in a change of 0.63 eV, where 0.5 was allowed and predicting no change gives 1.03", "least_change_taken_as_resolved": "0.65 eV"}}, "failed": {"barrier for electrons": "an error in a change of 1.63 eV, against a bar of 0.50 and 1.60 for predicting no change"}}, "known_limit": "Against 12 measured cases on GaN and SiC, ten of this method's conduction edges were within about 0.8 eV, as often high as low. MgO's was about 3 eV too low, and that of an oxide of Al and Ti 1.5 eV too high. So a change in the barrier for electrons between insulators was no better than predicting none.", "caveats": ["By our own rule, a cell is partly crystallised if its cations' strongest Bragg peak is over half a perfect crystal's. Glassy ones have 0.15 to 0.4 of it, and some lie between.", "The hybrid's gaps of these glasses can miss those of real films by about 2 eV either way. Silica's is 9.9 eV against a measured 8.9 (Afanas'ev and Stesmans, 2000), and MgO's barriers on GaN are 2.3 eV for holes and 0.1 for electrons, against a measured 1.2 and 2.8 (Supardan and colleagues, 2019)."], "why_null": "On GaN, this method put the conduction edge about 3 eV too low for MgO, and 1.5 eV too high for an oxide of Al and Ti, so it gives no barrier for electrons for insulators like those.", "against_photoemission": "This very pair wasn't compared. In the check's Al₀.₆₄Ti₀.₃₆O₁.₆₈ on GaN, the insulator's conduction edge over the channel's valence edge is 1.55 eV above one group's measured value, and the barrier for holes is 0.66 eV above one group's measured value. This design may miss by another amount.", "quench_ps": 14.4, "partly_crystallised": false, "strongest_bragg_peak_of_the_cations": 0.266, "barriers_ev": {"electrons": null, "holes": 1.416}, "r2scan_gap_at_one_k_point_ev": 2.239, "largest_force_left_ev_angstrom": 0.053, "structure_from_learned_potential": {"lattice_angstrom": [[9.567, 5.524, 0.0], [-9.567, 5.524, 0.0], [0.0, 0.0, 45.456]], "sites_fractional": [["Ga", 0.9967, 0.4955, 0.6163], ["Ga", 0.1637, 0.8316, 0.6177], ["Ga", 0.0015, 0.9973, 0.6166], ["Ga", 0.1572, 0.3276, 0.6163], ["Ga", 0.3264, 0.6642, 0.6167], ["Ga", 0.3312, 0.1667, 0.6166], ["Ga", 0.4965, 0.5003, 0.6141], ["Ga", 0.6573, 0.8226, 0.6202], ["Ga", 0.499, 0.9976, 0.6205], ["Ga", 0.661, 0.3293, 0.6134], ["Ga", 0.835, 0.6593, 0.6188], ["Ga", 0.8277, 0.1632, 0.6163], ["N", 0.1617, 0.6646, 0.6028], ["N", 0.3326, 0.9992, 0.6048], ["N", 0.1651, 0.1659, 0.6021], ["N", 0.3254, 0.4967, 0.603], ["N", 0.4959, 0.8309, 0.604], ["N", 0.4951, 0.3321, 0.6014], ["N", 0.6702, 0.6649, 0.6037], ["N", 0.8284, 0.9928, 0.6058], ["N", 0.6608, 0.161, 0.6022], ["N", 0.8306, 0.4951, 0.6025], ["N", 0.9963, 0.8285, 0.603], ["N", 0.9944, 0.329, 0.6018], ["Ga", 0.1662, 0.6666, 0.56], ["Ga", 0.334, 0.9998, 0.561], ["Ga", 0.1668, 0.1668, 0.5597], ["Ga", 0.3317, 0.4996, 0.5599], ["Ga", 0.4999, 0.8338, 0.561], ["Ga", 0.4989, 0.3328, 0.5591], ["Ga", 0.6686, 0.6676, 0.5605], ["Ga", 0.8324, 0.9984, 0.5611], ["Ga", 0.6654, 0.165, 0.5598], ["Ga", 0.8336, 0.5003, 0.5598], ["Ga", 0.9996, 0.8323, 0.5603], ["Ga", 0.9993, 0.3329, 0.5596], ["N", 0.0, 0.5, 0.546], ["N", 0.1667, 0.8333, 0.546], ["N", 0.0, 0.0, 0.546], ["N", 0.1667, 0.3333, 0.546], ["N", 0.3333, 0.6667, 0.546], ["N", 0.3333, 0.1667, 0.546], ["N", 0.5, 0.5, 0.546], ["N", 0.6667, 0.8333, 0.546], ["N", 0.5, 0.0, 0.546], ["N", 0.6667, 0.3333, 0.546], ["N", 0.8333, 0.6667, 0.546], ["N", 0.8333, 0.1667, 0.546], ["Ga", 0.0, 0.5, 0.503], ["Ga", 0.1667, 0.8333, 0.503], ["Ga", 0.0, 0.0, 0.503], ["Ga", 0.1667, 0.3333, 0.503], ["Ga", 0.3333, 0.6667, 0.503], ["Ga", 0.3333, 0.1667, 0.503], ["Ga", 0.5, 0.5, 0.503], ["Ga", 0.6667, 0.8333, 0.503], ["Ga", 0.5, 0.0, 0.503], ["Ga", 0.6667, 0.3333, 0.503], ["Ga", 0.8333, 0.6667, 0.503], ["Ga", 0.8333, 0.1667, 0.503], ["N", 0.1667, 0.6667, 0.4889], ["N", 0.3333, 1.0, 0.4889], ["N", 0.1667, 0.1667, 0.4889], ["N", 0.3333, 0.5, 0.4889], ["N", 0.5, 0.8333, 0.4889], ["N", 0.5, 0.3333, 0.4889], ["N", 0.6667, 0.6667, 0.4889], ["N", 0.8333, 1.0, 0.4889], ["N", 0.6667, 0.1667, 0.4889], ["N", 0.8333, 0.5, 0.4889], ["N", 0.0, 0.8333, 0.4889], ["N", 1.0, 0.3333, 0.4889], ["Ga", 0.1667, 0.6667, 0.4458], ["Ga", 0.3333, 1.0, 0.4458], ["Ga", 0.1667, 0.1667, 0.4458], ["Ga", 0.3333, 0.5, 0.4458], ["Ga", 0.5, 0.8333, 0.4458], ["Ga", 0.5, 0.3333, 0.4458], ["Ga", 0.6667, 0.6667, 0.4458], ["Ga", 0.8333, 1.0, 0.4458], ["Ga", 0.6667, 0.1667, 0.4458], ["Ga", 0.8333, 0.5, 0.4458], ["Ga", 0.0, 0.8333, 0.4458], ["Ga", 1.0, 0.3333, 0.4458], ["N", 0.0, 0.5, 0.4318], ["N", 0.1667, 0.8333, 0.4318], ["N", 0.0, 0.0, 0.4318], ["N", 0.1667, 0.3333, 0.4318], ["N", 0.3333, 0.6667, 0.4318], ["N", 0.3333, 0.1667, 0.4318], ["N", 0.5, 0.5, 0.4318], ["N", 0.6667, 0.8333, 0.4318], ["N", 0.5, 0.0, 0.4318], ["N", 0.6667, 0.3333, 0.4318], ["N", 0.8333, 0.6667, 0.4318], ["N", 0.8333, 0.1667, 0.4318], ["Ga", 0.0, 0.5, 0.3887], ["Ga", 0.1667, 0.8333, 0.3887], ["Ga", 0.0, 0.0, 0.3887], ["Ga", 0.1667, 0.3333, 0.3887], ["Ga", 0.3333, 0.6667, 0.3887], ["Ga", 0.3333, 0.1667, 0.3887], ["Ga", 0.5, 0.5, 0.3887], ["Ga", 0.6667, 0.8333, 0.3887], ["Ga", 0.5, 0.0, 0.3887], ["Ga", 0.6667, 0.3333, 0.3887], ["Ga", 0.8333, 0.6667, 0.3887], ["Ga", 0.8333, 0.1667, 0.3887], ["N", 0.1667, 0.6667, 0.3746], ["N", 0.3333, 1.0, 0.3746], ["N", 0.1667, 0.1667, 0.3746], ["N", 0.3333, 0.5, 0.3746], ["N", 0.5, 0.8333, 0.3746], ["N", 0.5, 0.3333, 0.3746], ["N", 0.6667, 0.6667, 0.3746], ["N", 0.8333, 1.0, 0.3746], ["N", 0.6667, 0.1667, 0.3746], ["N", 0.8333, 0.5, 0.3746], ["N", 0.0, 0.8333, 0.3746], ["N", 1.0, 0.3333, 0.3746], ["H", 0.3333, 1.0, 0.3522], ["H", 0.1667, 0.1667, 0.3522], ["H", 0.3333, 0.5, 0.3522], ["H", 0.5, 0.8333, 0.3522], ["H", 0.6667, 0.6667, 0.3522], ["H", 0.6667, 0.1667, 0.3522], ["H", 0.8333, 0.5, 0.3522], ["H", 0.0, 0.8333, 0.3522], ["H", 1.0, 0.3333, 0.3522], ["Ga", 0.0038, 0.5036, 0.9971], ["Ga", 0.1704, 0.8333, 0.0026], ["Ga", 0.9977, 0.0007, 0.9993], ["Ga", 0.1652, 0.3352, 0.9962], ["Ga", 0.3379, 0.6655, 0.003], ["Ga", 0.3326, 0.1684, 0.0011], ["Ga", 0.4971, 0.493, 0.0005], ["Ga", 0.6669, 0.8308, 0.0013], ["Ga", 0.4978, 0.0028, 0.0012], ["Ga", 0.6719, 0.3372, 0.0002], ["Ga", 0.8433, 0.6724, 0.9953], ["Ga", 0.8271, 0.1609, 0.0011], ["N", 0.1703, 0.6663, 0.0154], ["N", 0.3332, 0.004, 0.0156], ["N", 0.1639, 0.1693, 0.0128], ["N", 0.3304, 0.4947, 0.0145], ["N", 0.5028, 0.8369, 0.0145], ["N", 0.5013, 0.3319, 0.0144], ["N", 0.6685, 0.6625, 0.0126], ["N", 0.832, 0.9973, 0.0148], ["N", 0.666, 0.1667, 0.0155], ["N", 0.8401, 0.5071, 0.0128], ["N", 0.0041, 0.838, 0.0138], ["N", 0.9976, 0.3308, 0.0116], ["Ga", 0.1664, 0.6659, 0.0576], ["Ga", 0.3335, 0.0007, 0.0578], ["Ga", 0.1658, 0.1673, 0.0563], ["Ga", 0.3323, 0.4982, 0.0572], ["Ga", 0.5007, 0.8344, 0.0575], ["Ga", 0.5006, 0.333, 0.0572], ["Ga", 0.6679, 0.6656, 0.0562], ["Ga", 0.8335, 0.9999, 0.0575], ["Ga", 0.6667, 0.167, 0.0575], ["Ga", 0.8352, 0.5021, 0.0559], ["Ga", 0.9997, 0.8336, 0.0566], ["Ga", 0.0005, 0.3338, 0.0558], ["N", 0.0, 0.5, 0.0712], ["N", 0.1667, 0.8333, 0.0712], ["N", 0.0, 0.0, 0.0712], ["N", 0.1667, 0.3333, 0.0712], ["N", 0.3333, 0.6667, 0.0712], ["N", 0.3333, 0.1667, 0.0712], ["N", 0.5, 0.5, 0.0712], ["N", 0.6667, 0.8333, 0.0712], ["N", 0.5, 0.0, 0.0712], ["N", 0.6667, 0.3333, 0.0712], ["N", 0.8333, 0.6667, 0.0712], ["N", 0.8333, 0.1667, 0.0712], ["Ga", 0.0, 0.5, 0.1143], ["Ga", 0.1667, 0.8333, 0.1143], ["Ga", 0.0, 0.0, 0.1143], ["Ga", 0.1667, 0.3333, 0.1143], ["Ga", 0.3333, 0.6667, 0.1143], ["Ga", 0.3333, 0.1667, 0.1143], ["Ga", 0.5, 0.5, 0.1143], ["Ga", 0.6667, 0.8333, 0.1143], ["Ga", 0.5, 0.0, 0.1143], ["Ga", 0.6667, 0.3333, 0.1143], ["Ga", 0.8333, 0.6667, 0.1143], ["Ga", 0.8333, 0.1667, 0.1143], ["N", 0.1667, 0.6667, 0.1284], ["N", 0.3333, 1.0, 0.1284], ["N", 0.1667, 0.1667, 0.1284], ["N", 0.3333, 0.5, 0.1284], ["N", 0.5, 0.8333, 0.1284], ["N", 0.5, 0.3333, 0.1284], ["N", 0.6667, 0.6667, 0.1284], ["N", 0.8333, 1.0, 0.1284], ["N", 0.6667, 0.1667, 0.1284], ["N", 0.8333, 0.5, 0.1284], ["N", 0.0, 0.8333, 0.1284], ["N", 1.0, 0.3333, 0.1284], ["Ga", 0.1667, 0.6667, 0.1714], ["Ga", 0.3333, 1.0, 0.1714], ["Ga", 0.1667, 0.1667, 0.1714], ["Ga", 0.3333, 0.5, 0.1714], ["Ga", 0.5, 0.8333, 0.1714], ["Ga", 0.5, 0.3333, 0.1714], ["Ga", 0.6667, 0.6667, 0.1714], ["Ga", 0.8333, 1.0, 0.1714], ["Ga", 0.6667, 0.1667, 0.1714], ["Ga", 0.8333, 0.5, 0.1714], ["Ga", 0.0, 0.8333, 0.1714], ["Ga", 1.0, 0.3333, 0.1714], ["N", 0.0, 0.5, 0.1855], ["N", 0.1667, 0.8333, 0.1855], ["N", 0.0, 0.0, 0.1855], ["N", 0.1667, 0.3333, 0.1855], ["N", 0.3333, 0.6667, 0.1855], ["N", 0.3333, 0.1667, 0.1855], ["N", 0.5, 0.5, 0.1855], ["N", 0.6667, 0.8333, 0.1855], ["N", 0.5, 0.0, 0.1855], ["N", 0.6667, 0.3333, 0.1855], ["N", 0.8333, 0.6667, 0.1855], ["N", 0.8333, 0.1667, 0.1855], ["Ga", 0.0, 0.5, 0.2285], ["Ga", 0.1667, 0.8333, 0.2285], ["Ga", 0.0, 0.0, 0.2285], ["Ga", 0.1667, 0.3333, 0.2285], ["Ga", 0.3333, 0.6667, 0.2285], ["Ga", 0.3333, 0.1667, 0.2285], ["Ga", 0.5, 0.5, 0.2285], ["Ga", 0.6667, 0.8333, 0.2285], ["Ga", 0.5, 0.0, 0.2285], ["Ga", 0.6667, 0.3333, 0.2285], ["Ga", 0.8333, 0.6667, 0.2285], ["Ga", 0.8333, 0.1667, 0.2285], ["N", 0.1667, 0.6667, 0.2426], ["N", 0.3333, 1.0, 0.2426], ["N", 0.1667, 0.1667, 0.2426], ["N", 0.3333, 0.5, 0.2426], ["N", 0.5, 0.8333, 0.2426], ["N", 0.5, 0.3333, 0.2426], ["N", 0.6667, 0.6667, 0.2426], ["N", 0.8333, 1.0, 0.2426], ["N", 0.6667, 0.1667, 0.2426], ["N", 0.8333, 0.5, 0.2426], ["N", 0.0, 0.8333, 0.2426], ["N", 1.0, 0.3333, 0.2426], ["H", 0.3333, 1.0, 0.2651], ["H", 0.1667, 0.1667, 0.2651], ["H", 0.3333, 0.5, 0.2651], ["H", 0.5, 0.8333, 0.2651], ["H", 0.6667, 0.6667, 0.2651], ["H", 0.6667, 0.1667, 0.2651], ["H", 0.8333, 0.5, 0.2651], ["H", 0.0, 0.8333, 0.2651], ["H", 1.0, 0.3333, 0.2651], ["O", 0.6705, 0.97, 0.7032], ["Al", 0.3135, 0.6295, 0.797], ["Al", 0.2121, 0.8788, 0.7899], ["O", 0.3033, 0.6436, 0.6578], ["Al", 0.4271, 0.6, 0.6749], ["Al", 0.6569, 0.1685, 0.948], ["O", 0.5769, 0.1574, 0.7071], ["O", 0.6351, 0.8378, 0.7639], ["O", 0.074, 0.6254, 0.7041], ["Al", 0.0904, 0.3184, 0.9197], ["Ti", 0.856, 0.6602, 0.811], ["O", 0.5009, 0.5009, 0.7542], ["O", 0.6915, 0.3267, 0.9615], ["O", 0.6319, 0.3216, 0.6539], ["O", 0.159, 0.807, 0.8701], ["O", 0.2007, 0.0111, 0.7674], ["O", 0.9364, 0.9826, 0.7476], ["O", 0.0781, 0.0039, 0.654], ["O", 0.6552, 0.8062, 0.9595], ["Al", 0.3236, 0.0101, 0.9449], ["Al", 0.5635, 0.5003, 0.8928], ["O", 0.3501, 0.645, 0.7572], ["Al", 0.4145, 0.1664, 0.8334], ["Al", 0.5029, 0.3556, 0.6696], ["O", 0.9169, 0.1769, 0.9125], ["O", 0.2003, 0.3059, 0.7679], ["O", 0.8149, 0.4962, 0.8249], ["O", 0.4301, 0.2781, 0.805], ["Ti", 0.3858, 0.3759, 0.7819], ["O", 0.8413, 0.9219, 0.8037], ["Ti", 0.1079, 0.3229, 0.8068], ["O", 0.4776, 0.7434, 0.8169], ["O", 0.5137, 0.4971, 0.8561], ["O", 0.6542, 0.9401, 0.9088], ["Al", 0.544, 0.2449, 0.8967], ["O", 0.8932, 0.7108, 0.768], ["Al", 0.9692, 0.3171, 0.6752], ["O", 0.3785, 0.5008, 0.806], ["O", 0.4899, 0.0374, 0.9611], ["O", 0.6911, 0.4462, 0.8874], ["Al", 0.6702, 0.1995, 0.6728], ["O", 0.697, 0.3877, 0.752], ["O", 0.1795, 0.1709, 0.7099], ["Ti", 0.1889, 0.3423, 0.7246], ["Al", 0.973, 0.8645, 0.9358], ["O", 0.1943, 0.2516, 0.9037], ["O", 0.6815, 0.6443, 0.8029], ["Al", 0.5225, 0.6724, 0.7448], ["O", 0.8347, 0.3009, 0.8635], ["O", 0.593, 0.7622, 0.6578], ["O", 0.6405, 0.02, 0.8046], ["O", 0.0314, 0.9878, 0.8644], ["O", 0.8634, 0.7441, 0.8502], ["O", 0.3645, 0.6708, 0.9615], ["O", 0.4622, 0.4783, 0.9598], ["Ti", 0.1058, 0.0162, 0.7371], ["Al", 0.0099, 0.7047, 0.7337], ["O", 0.2274, 0.8411, 0.9637], ["Al", 0.2182, 0.6859, 0.9492], ["O", 0.7582, 0.1608, 0.7517], ["O", 0.1613, 0.7622, 0.7561], ["O", 0.5006, 0.9248, 0.8617], ["O", 0.2867, 0.1091, 0.8623], ["Al", 0.8396, 0.8848, 0.8688], ["Al", 0.5015, 0.6462, 0.9469], ["O", 0.8555, 0.8633, 0.6802], ["O", 0.8864, 0.6535, 0.658], ["O", 0.4821, 0.4921, 0.6545], ["Al", 0.2126, 0.7149, 0.6789], ["Ti", 0.5488, 0.626, 0.8294], ["O", 0.1457, 0.9409, 0.9215], ["O", 0.1005, 0.2737, 0.656], ["O", 0.1603, 0.2656, 0.839], ["Al", 0.7381, 0.3868, 0.8555], ["O", 0.031, 0.3139, 0.711], ["Al", 0.9081, 0.5315, 0.6842], ["O", 0.6676, 0.1933, 0.9096], ["Al", 0.0478, 0.8468, 0.8494], ["Al", 0.8092, 0.0507, 0.8181], ["O", 0.3177, 0.1607, 0.9597], ["Al", 0.6372, 0.0007, 0.7641], ["Ti", 0.8072, 0.8328, 0.7684], ["O", 0.3395, 0.2137, 0.6575], ["O", 0.34, 0.823, 0.7041], ["Ti", 0.6928, 0.8251, 0.6951], ["O", 0.3493, 0.6494, 0.8678], ["O", 0.5288, 0.6333, 0.9094], ["O", 0.9994, 0.4767, 0.6568], ["O", 0.2833, 0.7486, 0.9136], ["O", 0.8168, 0.0367, 0.8572], ["O", 0.5646, 0.4167, 0.7039], ["O", 0.8941, 0.7145, 0.957], ["Al", 0.32, 0.7803, 0.7429], ["O", 0.0617, 0.807, 0.8132], ["O", 0.9556, 0.9905, 0.9587], ["Ti", 0.197, 0.6371, 0.8834], ["O", 0.0686, 0.5357, 0.9597], ["O", 0.5633, 0.2338, 0.8559], ["O", 0.4025, 0.0685, 0.9089], ["O", 0.1432, 0.4989, 0.8071], ["O", 0.4747, 0.9433, 0.7471], ["O", 0.6473, 0.7748, 0.8607], ["Ti", 0.7846, 0.1524, 0.8852], ["Al", 0.5109, 0.9743, 0.7042], ["O", 0.4977, 0.6914, 0.7075], ["O", 0.7687, 0.1041, 0.9614], ["Ti", 0.7876, 0.9682, 0.9371], ["O", 0.8206, 0.3471, 0.6963], ["O", 0.8163, 0.19, 0.6561], ["O", 0.065, 0.8668, 0.7123], ["O", 0.1558, 0.8135, 0.6582], ["O", 0.3045, 0.4487, 0.698], ["O", 0.8551, 0.8759, 0.9091], ["O", 0.5281, 0.0267, 0.6603], ["O", 0.1791, 0.3273, 0.9543], ["Ti", 0.6732, 0.5153, 0.733], ["Al", 0.2481, 0.9704, 0.8893], ["O", 0.4599, 0.338, 0.9115], ["Al", 0.1709, 0.1705, 0.6705], ["Al", 0.7206, 0.2667, 0.7314], ["Al", 0.1648, 0.1694, 0.8685], ["O", 0.1133, 0.4696, 0.9008], ["O", 0.3666, 0.0092, 0.8151], ["Ti", 0.5225, 0.7912, 0.8835], ["Ti", 0.4665, 0.91, 0.8225], ["Al", 0.9986, 0.8343, 0.6739], ["O", 0.3008, 0.7845, 0.7998], ["Al", 0.3244, 0.3033, 0.9379], ["O", 0.7051, 0.7154, 0.7317], ["O", 0.9283, 0.2137, 0.805], ["O", 0.849, 0.5961, 0.7144]]}, "structure_after_r2scan": {"lattice_angstrom": [[9.567, 5.524, 0.0], [-9.567, 5.524, 0.0], [0.0, 0.0, 45.456]], "sites_fractional": [["Ga", 0.9982, 0.4963, 0.6165], ["Ga", 0.1655, 0.8326, 0.6178], ["Ga", 0.0029, 0.9983, 0.6168], ["Ga", 0.1584, 0.3285, 0.6164], ["Ga", 0.3278, 0.6655, 0.6169], ["Ga", 0.3323, 0.1677, 0.6168], ["Ga", 0.4975, 0.5014, 0.6145], ["Ga", 0.6586, 0.8237, 0.62], ["Ga", 0.5009, 0.9994, 0.6206], ["Ga", 0.6623, 0.3308, 0.6136], ["Ga", 0.8367, 0.6604, 0.619], ["Ga", 0.829, 0.1644, 0.6165], ["N", 0.163, 0.6655, 0.6029], ["N", 0.3341, 0.0005, 0.6048], ["N", 0.1662, 0.1669, 0.6022], ["N", 0.3267, 0.4979, 0.6031], ["N", 0.497, 0.8322, 0.6041], ["N", 0.4961, 0.3334, 0.6016], ["N", 0.6711, 0.6654, 0.6038], ["N", 0.8299, 0.9942, 0.6059], ["N", 0.6624, 0.1626, 0.6023], ["N", 0.8322, 0.4962, 0.6026], ["N", 0.998, 0.8297, 0.6032], ["N", 0.9958, 0.33, 0.6019], ["Ga", 0.1663, 0.6668, 0.5602], ["Ga", 0.3342, 0.0, 0.5611], ["Ga", 0.167, 0.167, 0.5598], ["Ga", 0.3317, 0.4997, 0.56], ["Ga", 0.4999, 0.834, 0.561], ["Ga", 0.499, 0.3331, 0.5592], ["Ga", 0.6687, 0.6676, 0.5606], ["Ga", 0.8325, 0.9986, 0.5612], ["Ga", 0.6655, 0.1652, 0.5599], ["Ga", 0.8338, 0.5005, 0.5599], ["Ga", 0.9997, 0.8324, 0.5604], ["Ga", 0.9995, 0.3331, 0.5597], ["N", 0.0, 0.5, 0.546], ["N", 0.1667, 0.8333, 0.546], ["N", 0.0, 0.0, 0.546], ["N", 0.1667, 0.3333, 0.546], ["N", 0.3333, 0.6667, 0.546], ["N", 0.3333, 0.1667, 0.546], ["N", 0.5, 0.5, 0.546], ["N", 0.6667, 0.8333, 0.546], ["N", 0.5, 0.0, 0.546], ["N", 0.6667, 0.3333, 0.546], ["N", 0.8333, 0.6667, 0.546], ["N", 0.8333, 0.1667, 0.546], ["Ga", 0.0, 0.5, 0.503], ["Ga", 0.1667, 0.8333, 0.503], ["Ga", 0.0, 0.0, 0.503], ["Ga", 0.1667, 0.3333, 0.503], ["Ga", 0.3333, 0.6667, 0.503], ["Ga", 0.3333, 0.1667, 0.503], ["Ga", 0.5, 0.5, 0.503], ["Ga", 0.6667, 0.8333, 0.503], ["Ga", 0.5, 0.0, 0.503], ["Ga", 0.6667, 0.3333, 0.503], ["Ga", 0.8333, 0.6667, 0.503], ["Ga", 0.8333, 0.1667, 0.503], ["N", 0.1667, 0.6667, 0.4889], ["N", 0.3333, 1.0, 0.4889], ["N", 0.1667, 0.1667, 0.4889], ["N", 0.3333, 0.5, 0.4889], ["N", 0.5, 0.8333, 0.4889], ["N", 0.5, 0.3333, 0.4889], ["N", 0.6667, 0.6667, 0.4889], ["N", 0.8333, 1.0, 0.4889], ["N", 0.6667, 0.1667, 0.4889], ["N", 0.8333, 0.5, 0.4889], ["N", 0.0, 0.8333, 0.4889], ["N", 1.0, 0.3333, 0.4889], ["Ga", 0.1667, 0.6667, 0.4458], ["Ga", 0.3333, 1.0, 0.4458], ["Ga", 0.1667, 0.1667, 0.4458], ["Ga", 0.3333, 0.5, 0.4458], ["Ga", 0.5, 0.8333, 0.4458], ["Ga", 0.5, 0.3333, 0.4458], ["Ga", 0.6667, 0.6667, 0.4458], ["Ga", 0.8333, 1.0, 0.4458], ["Ga", 0.6667, 0.1667, 0.4458], ["Ga", 0.8333, 0.5, 0.4458], ["Ga", 0.0, 0.8333, 0.4458], ["Ga", 1.0, 0.3333, 0.4458], ["N", 0.0, 0.5, 0.4318], ["N", 0.1667, 0.8333, 0.4318], ["N", 0.0, 0.0, 0.4318], ["N", 0.1667, 0.3333, 0.4318], ["N", 0.3333, 0.6667, 0.4318], ["N", 0.3333, 0.1667, 0.4318], ["N", 0.5, 0.5, 0.4318], ["N", 0.6667, 0.8333, 0.4318], ["N", 0.5, 0.0, 0.4318], ["N", 0.6667, 0.3333, 0.4318], ["N", 0.8333, 0.6667, 0.4318], ["N", 0.8333, 0.1667, 0.4318], ["Ga", 0.0, 0.5, 0.3887], ["Ga", 0.1667, 0.8333, 0.3887], ["Ga", 0.0, 0.0, 0.3887], ["Ga", 0.1667, 0.3333, 0.3887], ["Ga", 0.3333, 0.6667, 0.3887], ["Ga", 0.3333, 0.1667, 0.3887], ["Ga", 0.5, 0.5, 0.3887], ["Ga", 0.6667, 0.8333, 0.3887], ["Ga", 0.5, 0.0, 0.3887], ["Ga", 0.6667, 0.3333, 0.3887], ["Ga", 0.8333, 0.6667, 0.3887], ["Ga", 0.8333, 0.1667, 0.3887], ["N", 0.1667, 0.6667, 0.3746], ["N", 0.3333, 1.0, 0.3746], ["N", 0.1667, 0.1667, 0.3746], ["N", 0.3333, 0.5, 0.3746], ["N", 0.5, 0.8333, 0.3746], ["N", 0.5, 0.3333, 0.3746], ["N", 0.6667, 0.6667, 0.3746], ["N", 0.8333, 1.0, 0.3746], ["N", 0.6667, 0.1667, 0.3746], ["N", 0.8333, 0.5, 0.3746], ["N", 0.0, 0.8333, 0.3746], ["N", 1.0, 0.3333, 0.3746], ["H", 0.3333, 1.0, 0.3522], ["H", 0.1667, 0.1667, 0.3522], ["H", 0.3333, 0.5, 0.3522], ["H", 0.5, 0.8333, 0.3522], ["H", 0.6667, 0.6667, 0.3522], ["H", 0.6667, 0.1667, 0.3522], ["H", 0.8333, 0.5, 0.3522], ["H", 0.0, 0.8333, 0.3522], ["H", 1.0, 0.3333, 0.3522], ["Ga", 0.0056, 0.505, 0.9973], ["Ga", 0.1721, 0.8351, 0.0029], ["Ga", 0.9992, 0.0021, 0.9995], ["Ga", 0.167, 0.3364, 0.9963], ["Ga", 0.3393, 0.6669, 0.0028], ["Ga", 0.3339, 0.1698, 0.0011], ["Ga", 0.4989, 0.495, 0.0004], ["Ga", 0.6685, 0.8324, 0.0013], ["Ga", 0.4993, 0.0043, 0.0013], ["Ga", 0.6735, 0.3386, 0.0001], ["Ga", 0.8454, 0.6742, 0.9954], ["Ga", 0.8287, 0.1623, 0.0013], ["N", 0.1723, 0.668, 0.0154], ["N", 0.3352, 0.0059, 0.0157], ["N", 0.1655, 0.1706, 0.0129], ["N", 0.3321, 0.4964, 0.0144], ["N", 0.5043, 0.8382, 0.0144], ["N", 0.5029, 0.3335, 0.0142], ["N", 0.6702, 0.6642, 0.0125], ["N", 0.8333, 0.9984, 0.0148], ["N", 0.6676, 0.168, 0.0155], ["N", 0.8416, 0.5085, 0.0128], ["N", 0.0056, 0.8395, 0.0139], ["N", 0.9993, 0.3321, 0.0117], ["Ga", 0.1666, 0.6661, 0.0576], ["Ga", 0.3337, 0.001, 0.0579], ["Ga", 0.166, 0.1675, 0.0564], ["Ga", 0.3324, 0.4984, 0.0571], ["Ga", 0.5008, 0.8346, 0.0575], ["Ga", 0.5008, 0.3333, 0.0571], ["Ga", 0.668, 0.6657, 0.0562], ["Ga", 0.8336, 1.0, 0.0575], ["Ga", 0.6668, 0.1671, 0.0576], ["Ga", 0.8354, 0.5023, 0.0559], ["Ga", 0.9998, 0.8337, 0.0567], ["Ga", 0.0007, 0.334, 0.0558], ["N", 0.0, 0.5, 0.0712], ["N", 0.1667, 0.8333, 0.0712], ["N", 0.0, 0.0, 0.0712], ["N", 0.1667, 0.3333, 0.0712], ["N", 0.3333, 0.6667, 0.0712], ["N", 0.3333, 0.1667, 0.0712], ["N", 0.5, 0.5, 0.0712], ["N", 0.6667, 0.8333, 0.0712], ["N", 0.5, 0.0, 0.0712], ["N", 0.6667, 0.3333, 0.0712], ["N", 0.8333, 0.6667, 0.0712], ["N", 0.8333, 0.1667, 0.0712], ["Ga", 0.0, 0.5, 0.1143], ["Ga", 0.1667, 0.8333, 0.1143], ["Ga", 0.0, 0.0, 0.1143], ["Ga", 0.1667, 0.3333, 0.1143], ["Ga", 0.3333, 0.6667, 0.1143], ["Ga", 0.3333, 0.1667, 0.1143], ["Ga", 0.5, 0.5, 0.1143], ["Ga", 0.6667, 0.8333, 0.1143], ["Ga", 0.5, 0.0, 0.1143], ["Ga", 0.6667, 0.3333, 0.1143], ["Ga", 0.8333, 0.6667, 0.1143], ["Ga", 0.8333, 0.1667, 0.1143], ["N", 0.1667, 0.6667, 0.1284], ["N", 0.3333, 1.0, 0.1284], ["N", 0.1667, 0.1667, 0.1284], ["N", 0.3333, 0.5, 0.1284], ["N", 0.5, 0.8333, 0.1284], ["N", 0.5, 0.3333, 0.1284], ["N", 0.6667, 0.6667, 0.1284], ["N", 0.8333, 1.0, 0.1284], ["N", 0.6667, 0.1667, 0.1284], ["N", 0.8333, 0.5, 0.1284], ["N", 0.0, 0.8333, 0.1284], ["N", 1.0, 0.3333, 0.1284], ["Ga", 0.1667, 0.6667, 0.1714], ["Ga", 0.3333, 1.0, 0.1714], ["Ga", 0.1667, 0.1667, 0.1714], ["Ga", 0.3333, 0.5, 0.1714], ["Ga", 0.5, 0.8333, 0.1714], ["Ga", 0.5, 0.3333, 0.1714], ["Ga", 0.6667, 0.6667, 0.1714], ["Ga", 0.8333, 1.0, 0.1714], ["Ga", 0.6667, 0.1667, 0.1714], ["Ga", 0.8333, 0.5, 0.1714], ["Ga", 0.0, 0.8333, 0.1714], ["Ga", 1.0, 0.3333, 0.1714], ["N", 0.0, 0.5, 0.1855], ["N", 0.1667, 0.8333, 0.1855], ["N", 0.0, 0.0, 0.1855], ["N", 0.1667, 0.3333, 0.1855], ["N", 0.3333, 0.6667, 0.1855], ["N", 0.3333, 0.1667, 0.1855], ["N", 0.5, 0.5, 0.1855], ["N", 0.6667, 0.8333, 0.1855], ["N", 0.5, 0.0, 0.1855], ["N", 0.6667, 0.3333, 0.1855], ["N", 0.8333, 0.6667, 0.1855], ["N", 0.8333, 0.1667, 0.1855], ["Ga", 0.0, 0.5, 0.2285], ["Ga", 0.1667, 0.8333, 0.2285], ["Ga", 0.0, 0.0, 0.2285], ["Ga", 0.1667, 0.3333, 0.2285], ["Ga", 0.3333, 0.6667, 0.2285], ["Ga", 0.3333, 0.1667, 0.2285], ["Ga", 0.5, 0.5, 0.2285], ["Ga", 0.6667, 0.8333, 0.2285], ["Ga", 0.5, 0.0, 0.2285], ["Ga", 0.6667, 0.3333, 0.2285], ["Ga", 0.8333, 0.6667, 0.2285], ["Ga", 0.8333, 0.1667, 0.2285], ["N", 0.1667, 0.6667, 0.2426], ["N", 0.3333, 1.0, 0.2426], ["N", 0.1667, 0.1667, 0.2426], ["N", 0.3333, 0.5, 0.2426], ["N", 0.5, 0.8333, 0.2426], ["N", 0.5, 0.3333, 0.2426], ["N", 0.6667, 0.6667, 0.2426], ["N", 0.8333, 1.0, 0.2426], ["N", 0.6667, 0.1667, 0.2426], ["N", 0.8333, 0.5, 0.2426], ["N", 0.0, 0.8333, 0.2426], ["N", 1.0, 0.3333, 0.2426], ["H", 0.3333, 1.0, 0.2651], ["H", 0.1667, 0.1667, 0.2651], ["H", 0.3333, 0.5, 0.2651], ["H", 0.5, 0.8333, 0.2651], ["H", 0.6667, 0.6667, 0.2651], ["H", 0.6667, 0.1667, 0.2651], ["H", 0.8333, 0.5, 0.2651], ["H", 0.0, 0.8333, 0.2651], ["H", 1.0, 0.3333, 0.2651], ["O", 0.6748, 0.9741, 0.7032], ["Al", 0.3237, 0.6382, 0.7976], ["Al", 0.2208, 0.8865, 0.7896], ["O", 0.307, 0.6478, 0.6581], ["Al", 0.4298, 0.6033, 0.6754], ["Al", 0.6594, 0.1692, 0.9479], ["O", 0.5808, 0.161, 0.7073], ["O", 0.6429, 0.8448, 0.7641], ["O", 0.0786, 0.6285, 0.7043], ["Al", 0.0959, 0.3231, 0.9199], ["Ti", 0.8645, 0.6675, 0.811], ["O", 0.5089, 0.5078, 0.7547], ["O", 0.6927, 0.3268, 0.9615], ["O", 0.6343, 0.3254, 0.6541], ["O", 0.1672, 0.816, 0.8696], ["O", 0.2106, 0.0192, 0.7672], ["O", 0.9462, 0.9899, 0.7475], ["O", 0.08, 0.0061, 0.6542], ["O", 0.6577, 0.8096, 0.9596], ["Al", 0.3266, 0.0125, 0.9449], ["Al", 0.5695, 0.5057, 0.893], ["O", 0.3601, 0.6533, 0.7579], ["Al", 0.4223, 0.1743, 0.8337], ["Al", 0.5046, 0.3583, 0.6699], ["O", 0.9224, 0.1822, 0.9127], ["O", 0.2073, 0.3149, 0.7682], ["O", 0.8213, 0.5033, 0.8253], ["O", 0.4395, 0.2873, 0.8055], ["Ti", 0.3933, 0.3832, 0.7822], ["O", 0.8503, 0.9306, 0.8035], ["Ti", 0.1158, 0.332, 0.8071], ["O", 0.4848, 0.7508, 0.8183], ["O", 0.5212, 0.5038, 0.8562], ["O", 0.66, 0.9453, 0.9089], ["Al", 0.55, 0.2504, 0.8971], ["O", 0.9014, 0.7177, 0.768], ["Al", 0.972, 0.3192, 0.6754], ["O", 0.3886, 0.5096, 0.8061], ["O", 0.4927, 0.0385, 0.9612], ["O", 0.6983, 0.4532, 0.8878], ["Al", 0.6732, 0.2034, 0.6729], ["O", 0.6982, 0.3905, 0.752], ["O", 0.1838, 0.1754, 0.7099], ["Ti", 0.1889, 0.3438, 0.7249], ["Al", 0.9776, 0.8676, 0.9358], ["O", 0.2008, 0.2584, 0.9037], ["O", 0.6906, 0.6521, 0.8029], ["Al", 0.5307, 0.679, 0.7451], ["O", 0.8421, 0.3084, 0.8638], ["O", 0.5956, 0.7648, 0.6578], ["O", 0.6486, 0.0262, 0.8047], ["O", 0.0394, 0.9961, 0.8644], ["O", 0.8727, 0.7525, 0.8499], ["O", 0.3666, 0.6734, 0.9613], ["O", 0.4649, 0.4821, 0.9597], ["Ti", 0.1134, 0.0199, 0.7367], ["Al", 0.0152, 0.7082, 0.7341], ["O", 0.2293, 0.844, 0.9641], ["Al", 0.2192, 0.6885, 0.9494], ["O", 0.7633, 0.1668, 0.7519], ["O", 0.1679, 0.7673, 0.7562], ["O", 0.5093, 0.9342, 0.8619], ["O", 0.2946, 0.117, 0.8625], ["Al", 0.8484, 0.8923, 0.8689], ["Al", 0.5042, 0.6499, 0.9466], ["O", 0.8595, 0.8652, 0.6807], ["O", 0.8896, 0.6558, 0.6583], ["O", 0.4819, 0.4937, 0.6549], ["Al", 0.2172, 0.7189, 0.6792], ["Ti", 0.5583, 0.6334, 0.8296], ["O", 0.1508, 0.9444, 0.9216], ["O", 0.1034, 0.2763, 0.6563], ["O", 0.1707, 0.2736, 0.8388], ["Al", 0.7447, 0.3936, 0.8559], ["O", 0.0296, 0.312, 0.7113], ["Al", 0.9124, 0.5348, 0.6845], ["O", 0.6727, 0.197, 0.9096], ["Al", 0.0568, 0.8562, 0.8489], ["Al", 0.8179, 0.0586, 0.8182], ["O", 0.3212, 0.1638, 0.9597], ["Al", 0.6434, 0.007, 0.7642], ["Ti", 0.8155, 0.84, 0.7682], ["O", 0.3417, 0.2161, 0.6576], ["O", 0.3454, 0.8258, 0.7044], ["Ti", 0.6961, 0.829, 0.6948], ["O", 0.3552, 0.6586, 0.8689], ["O", 0.5346, 0.6382, 0.9092], ["O", 0.0025, 0.4788, 0.657], ["O", 0.2823, 0.7553, 0.9141], ["O", 0.8242, 0.0432, 0.8573], ["O", 0.5652, 0.4195, 0.7041], ["O", 0.8972, 0.718, 0.9572], ["Al", 0.327, 0.7857, 0.7433], ["O", 0.0702, 0.8155, 0.8129], ["O", 0.9581, 0.9923, 0.9589], ["Ti", 0.2007, 0.6433, 0.8839], ["O", 0.071, 0.5375, 0.96], ["O", 0.5704, 0.2406, 0.8563], ["O", 0.4081, 0.0743, 0.9093], ["O", 0.1544, 0.509, 0.8084], ["O", 0.4809, 0.9492, 0.7472], ["O", 0.6574, 0.7819, 0.8607], ["Ti", 0.7915, 0.1592, 0.8852], ["Al", 0.5149, 0.9781, 0.7042], ["O", 0.5042, 0.6945, 0.7077], ["O", 0.7727, 0.1071, 0.9615], ["Ti", 0.7919, 0.9715, 0.9373], ["O", 0.8239, 0.3507, 0.6966], ["O", 0.8188, 0.1936, 0.6562], ["O", 0.0699, 0.8693, 0.7123], ["O", 0.1593, 0.8162, 0.6584], ["O", 0.305, 0.4553, 0.699], ["O", 0.861, 0.8812, 0.9091], ["O", 0.5314, 0.0304, 0.6604], ["O", 0.1825, 0.3296, 0.9545], ["Ti", 0.677, 0.5188, 0.7329], ["Al", 0.2546, 0.9771, 0.8895], ["O", 0.4656, 0.3433, 0.9116], ["Al", 0.1728, 0.1723, 0.6707], ["Al", 0.7241, 0.2706, 0.7315], ["Al", 0.1726, 0.1773, 0.8684], ["O", 0.1199, 0.4757, 0.9013], ["O", 0.3736, 0.0172, 0.8153], ["Ti", 0.5315, 0.7995, 0.8828], ["Ti", 0.4744, 0.9191, 0.8227], ["Al", 0.0024, 0.8368, 0.6741], ["O", 0.3107, 0.7933, 0.7998], ["Al", 0.3295, 0.3079, 0.9379], ["O", 0.7122, 0.7204, 0.7322], ["O", 0.9359, 0.2227, 0.8054], ["O", 0.8539, 0.5993, 0.7148]]}, "definitions": "The barrier for holes is the channel's valence edge less the insulator's, and that for electrons is the insulator's conduction edge less the channel's. By our own rule, the glass's valence edge passes over one filled level for every 20 anions, which in oxides usually puts it 0.2 to 0.7 eV under the highest, and with nitrogen can put it further. Its conduction edge passes over up to as many empty levels that are spread over fewer than ten atoms.", "run_times": ["r²SCAN and HSE06 on the channel's crystal (4 atoms): 11 s on 16 vCPUs (Intel Xeon).", "melt, quench and vibrations of the glass with PET-MAD, 6 runs (114 atoms): 2,612 to 3,048 s each on 4 vCPUs (AMD EPYC).", "r²SCAN relaxation of the glass in the DFT code, 6 runs (114 atoms): 104 to 600 s each on 16 vCPUs (AMD EPYC, Intel Xeon).", "levels of the glass in the DFT code, once with HSE06 and twice with dielectric-dependent PBE0, 6 runs (114 atoms): 201 to 953 s each on 16 vCPUs (AMD EPYC).", "melt and quench of the insulator on the channel with PET-MAD, 10 runs (299 atoms): 693 to 1,829 s each on 16 vCPUs (AMD EPYC, Intel Xeon).", "r²SCAN relaxation of the stack in the DFT code, 10 runs (389 atoms): 298 to 948 s each on 16 vCPUs (AMD EPYC, Intel Xeon)."]}